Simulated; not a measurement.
{"formula": "Na2Ag3OsO6", "space_group": "C2/m", "property": "band gap", "method": {"name": "HSE06, without phonons or spin–orbit coupling", "program": "dft", "known_error": "In our one test on a magnet of a 4d or 5d metal HSE06's gap was about 2 eV wider than the measured one, and in 44 magnetic insulators of 3d metals it missed by 0.7 eV on average."}, "notes": ["Whether the gap is direct is judged in the zone of the magnetic cell, which is twice as large as the crystal's primitive cell and folds its bands.", "HSE06 with spin–orbit coupling isn't set up here for magnets.", "Spin–orbit coupling, which is left out, may change this gap.", "An atomic sphere holds only a third to three quarters of a 4d or 5d ion's spin.", "The remaining notes are on the crystal's structure and ground state.", "The magnetic orders were compared without spin–orbit coupling, which is strong on Os, and can change which is lowest.", "r²SCAN can choose the wrong magnetic order, or give one to a crystal that really has none."], "caution": "Some of these results are doubtful; see the notes after them.", "structure": {"cell": {"a": 5.62, "b": 9.691, "c": 6.525, "beta": 107.83}, "sites": [["Na", "4g", 0, 0.1665, 0], ["Ag", "2c", 0, 0, 0.5], ["Ag", "4h", 0, 0.349, 0.5], ["Os", "2b", 0, 0.5, 0], ["O", "4i", 0.1642, 0, 0.8281], ["O", "8j", 0.0769, 0.361, 0.8288]], "relaxed_in": "r²SCAN", "starting_structure": "a calculated one from the Alexandria database"}, "values": {"band_gap_eV": 1.13, "gap_type": "indirect", "least_direct_gap_eV": 1.31, "band_gap_with_spin_orbit_eV": null, "sizes_of_the_largest_moments_within_atomic_spheres_μB": {"Os": 0.42}}, "ground_state": {"method": "r²SCAN", "program": "dft", "energy_above_hull_meV_per_atom": 10, "band_gap_eV": 0.14, "band_gap_with_spin_orbit_eV": 0.0, "magnetic_order": "antiferromagnetic"}, "notes_on_the_results": {"notes": ["HSE06 can hold up moments and open a false gap in a compound of a 4d or 5d metal that is really a metal, as many ruthenates and molybdates are."]}, "run_times": {"this_property": ["HSE06 single point with band energies, 4 runs (24 atoms, 36 k-points, spin-polarised): from 2.4 min (bands at 8 k-points) to 3.6 min (bands at 7 k-points) on 16 vCPUs (Intel Xeon), summing to 12 min."]}}